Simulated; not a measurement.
{"formula": "Sn4SiSe6", "space_group": "Cc", "property": "electric field gradients and quadrupole couplings", "method": {"name": "r²SCAN+rVV10", "program": "dft", "known_error": "In our tests on 74 crystals, 83 quadrupole couplings of various elements lay typically 10% from the measured ones, and within 25% four times in five, though small ones can be far off."}, "notes": ["The gradients are for atoms at rest. Vzz is the tensor's principal value of largest size. A site's number counts its element's sites in the structure's order.", "Spin–orbit coupling is left out, which can move the gradients at and beside Sn. In our tests it moved some heavy elements' by next to nothing, and Bi's in Bi₂Se₃ by over half.", "The remaining notes are on the crystal's structure and ground state.", "The gap in r²SCAN+rVV10 is typically 20 to 30% too narrow, by our tests."], "caution": "Some of these results are doubtful; see the notes after them.", "values": {"sites": {"Sn1": {"Vzz_1e21_V_per_m2": -15.4, "asymmetry": 0.89}, "Sn2": {"Vzz_1e21_V_per_m2": -5.05, "asymmetry": 0.41}, "Sn3": {"Vzz_1e21_V_per_m2": -5.47, "asymmetry": 0.5}, "Sn4": {"Vzz_1e21_V_per_m2": -12.3, "asymmetry": 0.26}, "Si": {"Vzz_1e21_V_per_m2": -1.46, "asymmetry": 0.56}, "Se1": {"Vzz_1e21_V_per_m2": -13.7, "asymmetry": 0.63, "Vzz_axis": "at 71° to its shortest bond (to Sn)"}, "Se2": {"Vzz_1e21_V_per_m2": -19.6, "asymmetry": 0.99}, "Se3": {"Vzz_1e21_V_per_m2": -6.42, "asymmetry": 0.33, "Vzz_axis": "at 82° to its shortest bond (to Sn)"}, "Se4": {"Vzz_1e21_V_per_m2": -21.9, "asymmetry": 0.8, "Vzz_axis": "at 87° to its shortest bond (to Si)"}, "Se5": {"Vzz_1e21_V_per_m2": 15.0, "asymmetry": 0.99}, "Se6": {"Vzz_1e21_V_per_m2": -18.5, "asymmetry": 1.0}}}, "structure": {"cell": {"a": 17.306, "b": 6.933, "c": 13.136, "beta": 122.57}, "sites": [["Sn", "4a", 0, 0.0895, 0], ["Sn", "4a", 0.0005, 0.3609, 0.2702], ["Sn", "4a", 0.1733, 0.1619, 0.7965], ["Sn", "4a", 0.3161, 0.2933, 0.2008], ["Si", "4a", 0.2511, 0.2337, 0.5811], ["Se", "4a", 0.0178, 0.2447, 0.8202], ["Se", "4a", 0.0963, 0.2483, 0.5146], ["Se", "4a", 0.1432, 0.2159, 0.2097], ["Se", "4a", 0.2828, 0.4908, 0.5081], ["Se", "4a", 0.3008, 0.0278, 0.0285], ["Se", "4a", 0.3394, 0.2318, 0.7869]], "relaxed_in": "r²SCAN+rVV10", "starting_structure": "a calculated one from the Alexandria database"}, "ground_state": {"method": "r²SCAN+rVV10", "program": "dft", "energy_above_hull_meV_per_atom": 105, "magnetic_order": "none"}, "notes_on_the_results": {"notes": ["By Löwdin's projections, Se2's p orbital along the axis of Vzz holds 1.68 electrons, and the two across it 1.39 each on average; Se4's p orbital along the axis of Vzz holds 1.73 electrons, and the two across it 1.39 each on average; Se6's p orbital along the axis of Vzz holds 1.68 electrons, and the two across it 1.41 each on average. These counts move charge from anions to cations, so they compare only between sites with like neighbours, and to about 0.03 electron. In our tests such counts followed large changes of a gradient, but not always those of about 10%.", "Where the asymmetry is near 1, Vzz's sign and axis say little.", "The remaining notes are on the crystal's structure and ground state.", "The crystal's relaxation moved far from the starting structure."]}, "run_times": {"this_property": ["r²SCAN+rVV10 single point with electric field gradients (22 atoms, 72 k-points): 71 s on 16 vCPUs (Intel Xeon).", "r²SCAN+rVV10 single point (22 atoms, 72 k-points): 2.5 min on 16 vCPUs (Intel Xeon).", "Together these used 59 vCPU-minutes."]}}